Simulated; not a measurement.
{"formula": "MgIr2Al3", "space_group": "Cmmm", "property": "Mössbauer parameters", "of": {"nucleus": "193Ir"}, "method": {"name": "r²SCAN", "program": "dft", "known_error": "These runs use's own PAW data, which differ from the ground state's."}, "notes": ["Spin–orbit coupling is left out, which can move the gradients at and beside Ir. In our tests it moved some heavy elements' by next to nothing, and Bi's in Bi₂Se₃ by over half.", "The line was fitted to shifts from −2.26 to +0.26 mm/s, so one outside that range may be further off."], "values": {"sites": {"Ir": {"isomer_shift_mm_per_s": 0.32, "quadrupole_splitting_mm_per_s": -2.97, "Vzz_1e21_V_per_m2": -19.1, "asymmetry": 0.24, "Vzz_axis": "along c (towards a neighbouring Ir)"}}}, "structure": {"cell": {"a": 8.419, "b": 8.9, "c": 2.816}, "sites": [["Mg", "2a", 0, 0, 0], ["Ir", "4j", 0, 0.2657, 0.5], ["Al", "2b", 0.5, 0, 0], ["Al", "4e", 0.25, 0.25, 0]], "relaxed_in": "r²SCAN", "starting_structure": "a calculated one from the Alexandria database"}, "ground_state": {"method": "r²SCAN", "program": "dft", "energy_above_hull_meV_per_atom": 83, "magnetic_order": "none"}, "notes_on_the_results": {"notes": ["The parameters are for atoms at rest. Velocities are for the γ ray of 73 keV. The splitting has the sign of eQVzz, for the ground level's tabulated quadrupole moment Q of +751 mb (Stone, IAEA, INDC(NDS)-0833, 2021).", "By Löwdin's projections in the DFT code, Ir's d orbitals hold 8.33 electrons, and dxy + dx²−y² − (dxz + dyz)/2 − dz² is +0.11, with z along the axis of Vzz. These counts move charge from anions to cations, so they compare only between sites with like neighbours, and to about 0.03 electron. A positive imbalance makes Vzz more positive, but uneven p orbitals, which aren't counted, often outweigh it.", "The isomer shift is against Ir metal, from the density at the nucleus by a straight line that is fitted to the measured shifts of 7 sites. So few sites make the known error itself unsure, and five of them are complex ions, which we calculated in salts of our own choice.", "The remaining notes are on the crystal's structure and ground state.", "The crystal's relaxation began in space group Cmcm with 12 atoms in the primitive cell, and ended within 0.03 Å of the higher symmetry of space group Cmmm."]}, "run_times": {"this_property": ["r²SCAN single point with electric field gradients (6 atoms, 3,920 k-points): 1.7 min on 4 vCPUs (Intel Xeon).", "r²SCAN single point with electric field gradients on a coarser k-mesh as a check (6 atoms, 1,872 k-points): 47 s on 4 vCPUs (Intel Xeon).", "r²SCAN single point (6 atoms, 832 k-points): 20 s on 4 vCPUs (Intel Xeon).", "Together these used 11 vCPU-minutes."]}}